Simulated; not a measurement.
{"material": "amorphous SiO₂/largely crystalline HfO₂ with an oxide layer of 50% Al and 50% Lu", "family": "dipole layers between amorphous silica and largely crystalline hafnia", "design": {"dopant": "Al", "codopant": "Lu", "share": 50}, "added_cations_1e14_per_cm2": {"Al": 3.63, "Lu": 3.63}, "method": "Learned potentials made this structure. NEP89 quenched the two films, and PET-MAD relaxed them, and then, with every mass set to 25 u, melted the middle of the stack at 5000 K, held it at 3200 K for 4.5 ps, cooled it to 1400 K in 9 ps and then to 100 K, and relaxed it. r²SCAN at 500 eV (PAW, Γ point, dipole correction) then relaxed it for up to 12 steps, towards 0.12 eV/Å. Atoms tagged 0 stayed where the potentials put them, and those tagged 2 moved as one body. The undoped stacks' and crystalline oxides' values were calculated beforehand in the DFT code, with the same PAW files. A threshold shift is the vacuum step of a blank, which is the same stack with a layer of HfO₂, less this stack's.", "check_against_measurements": "This method missed its check: for six elements, differences between mean shifts were 0.32 V off, where 0.25 was allowed and predicting no change gives 0.44. That supports a large change's direction, and not its size. The other quantities are unchecked. Measured with Al alone, in other stacks: +40 mV for each 10¹⁴/cm² (Suarez-Segovia et al., IEEE Electron Device Letters), and +0.12 V for 0.56 nm of its oxide (Zheng et al., IEEE Transactions on Electron Devices, 2022). No measured shift was compared for Lu.", "limits": "There is no silicon channel, gate metal or fixed charge, and the layer was put at the interface by hand. The potentials have no explicit long-range electrostatics. PET-MAD's energies favour large dipoles more than r²SCAN's do, so it probably exaggerates differences between layers. The slab's free faces can set its gap. The melt's height is fixed by an assumed volume for each oxide, which the added thickness mostly repeats.", "note": "This is one small glass. Its step scatters from glass to glass by 0.6 to 1.2 V, depending on the layer, so only the mean of many is a prediction. A state's shares are as the DFT code divides it among the atoms, and another division would give other shares.", "zero_of_the_shifts": "The blank only adds HfO₂ to HfO₂, which should shift nothing, yet its vacuum step lies 0.26 ± 0.05 V from that of the stack with no layer, for an unknown cause. So the zero of these shifts is unsure by about that much, and those from the blank were mostly more negative than the measured ones. This layer's mean shift is negative from the blank and positive from the stack with no layer, so the calculation doesn't show which way it moves a threshold.", "threshold_shift_of_all_cells_V": {"mean": -0.135, "standard_error": 0.084, "cells": 128, "mean_from_the_stack_with_no_layer": 0.13}, "r2SCAN": {"vacuum_step_hafnia_less_silica_eV": -1.282, "slab_gap_eV": 4.361, "highest_filled_state_shares": {"O": 0.96, "Si": 0.0, "Hf": 0.04, "Al": 0.0, "Lu": 0.0}, "lowest_empty_state_shares": {"O": 0.41, "Si": 0.0, "Hf": 0.59, "Al": 0.0, "Lu": 0.0}, "threshold_shift_V": -0.113, "largest_force_left_eV_per_angstrom": 0.02, "dopants": {"Al": {"effective_coordination_number": 3.94, "oxygen_bond_angstrom": 1.752, "share_of_its_oxygens_on_Si": 0.15, "share_of_its_oxygens_on_Hf": 0.62}, "Lu": {"effective_coordination_number": 5.02, "oxygen_bond_angstrom": 2.197, "share_of_its_oxygens_on_Si": 0.38, "share_of_its_oxygens_on_Hf": 0.62}}, "Si_O_Si_bridges": 43, "oxygens_on_one_Si": 10, "O_O_bonds": 0}, "structure_from_the_learned_potentials": {"cell_angstrom": [10.5, 10.5, 29.0], "elements": "O O Si O Si O O O O O Si Si O O O O O O O Si O O Si O O O O O Si O O O O Si O Si O Si O O Si O O O Si O O O Si O Si Si Si Si Si O O O O O O O O O Si Si Si Si O Si O Si O O O Hf O O O O O O O Hf Hf O O O O O Hf Hf O O O O O O Hf Hf O O Hf O Hf O O Hf Hf O Hf Hf O O Hf O Hf O O Hf O O O O O O Hf O Hf O O Hf O O O Hf O Hf Hf O O Hf Hf O Al O Al O O O O O Lu Al O Lu O Lu O O O O Lu Al", "tags": "11101100100001111100010011001010101110101001101101000000001100000111111121221212111222211121221111211111122112211222122221212222112211121122211211111111111111111111", "positions_angstrom": [[1.938, 3.446, 11.979], [0.101, 4.202, 9.917], [2.189, 0.543, 9.651], [2.556, 7.418, 8.81], [1.205, 1.966, 12.253], [0.016, 1.312, 16.243], [2.048, 0.667, 7.983], [3.734, 3.728, 6.05], [1.743, 9.524, 9.921], [0.396, 8.59, 7.766], [4.088, 7.032, 8.46], [5.14, 9.681, 6.931], [4.251, 5.845, 7.373], [6.229, 1.606, 10.378], [5.229, 10.426, 12.165], [4.688, 2.283, 12.477], [0.165, 7.442, 10.05], [3.651, 5.501, 11.954], [7.866, 5.01, 7.661], [4.957, 4.532, 6.734], [5.914, 10.472, 8.133], [8.189, 0.008, 9.449], [1.022, 4.642, 8.624], [4.654, 8.32, 7.67], [8.782, 2.065, 10.864], [6.24, 8.913, 10.203], [7.579, 8.41, 7.962], [7.849, 2.363, 8.4], [8.709, 2.529, 12.402], [9.134, 9.117, 5.889], [1.978, 1.248, 13.507], [1.551, 3.405, 7.712], [7.298, 4.359, 10.01], [1.189, 8.236, 9.114], [7.259, 8.839, 12.606], [10.197, 6.962, 11.519], [4.811, 7.856, 12.066], [7.139, 3.821, 8.48], [4.881, 6.552, 9.777], [9.204, 5.132, 5.518], [1.354, 4.647, 10.995], [6.347, 9.361, 5.856], [3.873, 10.435, 6.258], [2.26, 5.022, 9.675], [5.928, 8.986, 11.781], [7.524, 7.031, 5.774], [8.329, 4.119, 12.459], [1.235, 1.333, 10.748], [2.306, 0.413, 6.4], [3.689, 0.953, 10.185], [7.704, 5.474, 6.112], [7.001, 9.549, 8.956], [0.225, 5.644, 5.905], [2.143, 3.384, 6.17], [7.676, 8.526, 6.336], [5.615, 3.677, 7.951], [6.231, 4.824, 5.706], [2.024, 1.841, 5.666], [8.687, 6.397, 11.311], [10.247, 2.272, 12.871], [0.423, 7.21, 5.449], [0.58, 5.734, 7.499], [1.295, 9.807, 5.734], [1.266, 4.502, 5.341], [0.193, 8.676, 6.174], [4.848, 6.378, 11.392], [7.663, 5.144, 11.379], [7.752, 1.522, 9.789], [0.716, 5.757, 11.956], [5.759, 3.884, 16.694], [9.347, 9.634, 17.372], [4.906, 1.247, 11.239], [9.132, 6.854, 21.824], [9.941, 4.069, 15.678], [7.383, 9.607, 23.598], [5.635, 8.318, 23.218], [3.848, 8.242, 19.544], [2.137, 4.334, 21.635], [5.712, 6.996, 18.793], [3.886, 1.924, 23.657], [5.034, 5.242, 17.215], [7.876, 1.452, 16.005], [9.412, 6.591, 17.623], [9.139, 3.076, 23.222], [0.384, 0.49, 22.124], [5.64, 4.326, 21.638], [0.388, 1.924, 23.651], [2.411, 4.637, 14.683], [0.513, 0.383, 19.961], [0.307, 3.623, 18.119], [9.133, 8.319, 23.217], [9.036, 10.103, 19.423], [3.88, 9.609, 23.592], [7.384, 7.167, 23.645], [3.796, 5.378, 19.867], [2.14, 0.13, 17.832], [5.318, 3.259, 15.271], [6.262, 9.821, 15.037], [7.384, 5.735, 22.118], [1.413, 4.197, 16.215], [7.228, 0.213, 20.027], [2.296, 5.377, 17.626], [5.832, 9.052, 19.567], [9.245, 1.564, 18.527], [2.203, 9.376, 19.513], [3.882, 7.169, 23.644], [3.884, 4.364, 23.59], [1.902, 4.512, 19.45], [0.85, 1.662, 18.351], [0.38, 9.61, 23.589], [3.883, 5.738, 22.118], [0.221, 8.133, 17.119], [7.537, 5.544, 19.976], [7.388, 1.922, 23.659], [3.885, 0.49, 22.13], [0.386, 4.365, 23.586], [8.928, 2.823, 16.949], [5.638, 9.577, 21.64], [2.135, 6.857, 21.82], [5.639, 3.073, 23.225], [2.137, 1.605, 21.836], [7.814, 8.352, 19.476], [5.634, 6.851, 21.828], [3.987, 0.454, 15.757], [2.132, 9.58, 21.634], [9.137, 4.33, 21.635], [2.137, 3.076, 23.22], [5.638, 1.602, 21.843], [2.002, 0.683, 15.445], [10.413, 7.104, 15.36], [9.135, 1.605, 21.838], [7.386, 0.488, 22.131], [0.363, 5.709, 20.022], [7.375, 7.133, 14.941], [2.275, 2.411, 16.574], [2.133, 8.321, 23.214], [1.995, 7.978, 17.93], [5.717, 5.061, 19.293], [0.384, 5.74, 22.113], [7.389, 4.363, 23.593], [9.128, 9.58, 21.638], [9.14, 6.803, 19.557], [3.806, 6.941, 17.837], [0.385, 7.169, 23.64], [9.105, 0.184, 15.952], [7.405, 4.211, 16.764], [10.444, 8.497, 14.264], [10.38, 8.109, 12.615], [7.658, 1.71, 13.253], [3.816, 0.249, 19.978], [1.054, 9.379, 15.385], [5.528, 3.053, 18.132], [8.658, 5.868, 15.746], [5.017, 9.549, 16.221], [9.011, 9.504, 14.654], [5.962, 1.333, 14.272], [10.473, 8.427, 19.356], [3.818, 4.043, 13.356], [4.281, 8.008, 16.334], [2.451, 2.61, 19.225], [5.457, 10.069, 17.872], [6.221, 5.649, 11.93], [4.079, 1.358, 18.178], [7.414, 8.706, 14.307]]}, "structure_after_r2SCAN": {"cell_angstrom": [10.5, 10.5, 29.0], "elements": "O O Si O Si O O O O O Si Si O O O O O O O Si O O Si O O O O O Si O O O O Si O Si O Si O O Si O O O Si O O O Si O Si Si Si Si Si O O O O O O O O O Si Si Si Si O Si O Si O O O Hf O O O O O O O Hf Hf O O O O O Hf Hf O O O O O O Hf Hf O O Hf O Hf O O Hf Hf O Hf Hf O O Hf O Hf O O Hf O O O O O O Hf O Hf O O Hf O O O Hf O Hf Hf O O Hf Hf O Al O Al O O O O O Lu Al O Lu O Lu O O O O Lu Al", "tags": "11101100100001111100010011001010101110101001101101000000001100000111111121221212111222211121221111211111122112211222122221212222112211121122211211111111111111111111", "positions_angstrom": [[1.871, 3.411, 11.923], [0.066, 4.191, 9.886], [2.125, 0.541, 9.634], [2.556, 7.418, 8.81], [1.092, 1.955, 12.183], [-0.336, 1.131, 16.097], [2.048, 0.667, 7.983], [3.734, 3.728, 6.05], [1.702, 9.521, 9.939], [0.396, 8.59, 7.766], [4.088, 7.032, 8.46], [5.14, 9.681, 6.931], [4.251, 5.845, 7.373], [6.171, 1.61, 10.327], [5.185, 10.423, 12.101], [4.612, 2.268, 12.407], [0.164, 7.369, 9.979], [3.57, 5.492, 11.983], [7.866, 5.01, 7.661], [4.957, 4.532, 6.734], [5.914, 10.472, 8.133], [8.163, 0.006, 9.503], [1.022, 4.642, 8.624], [4.654, 8.32, 7.67], [8.703, 2.126, 10.862], [6.161, 8.892, 10.137], [7.579, 8.41, 7.962], [7.849, 2.363, 8.4], [8.613, 2.558, 12.405], [9.134, 9.117, 5.889], [1.822, 1.157, 13.402], [1.551, 3.405, 7.712], [7.221, 4.341, 10.014], [1.189, 8.236, 9.114], [7.132, 8.726, 12.519], [10.122, 6.928, 11.426], [4.653, 7.876, 11.994], [7.139, 3.821, 8.48], [4.844, 6.51, 9.779], [9.204, 5.132, 5.518], [1.29, 4.641, 10.983], [6.347, 9.361, 5.856], [3.873, 10.435, 6.258], [2.232, 5.03, 9.694], [5.815, 8.956, 11.7], [7.524, 7.031, 5.774], [8.196, 4.146, 12.498], [1.125, 1.339, 10.674], [2.306, 0.413, 6.4], [3.619, 0.948, 10.161], [7.704, 5.474, 6.112], [7.001, 9.549, 8.956], [0.225, 5.644, 5.905], [2.143, 3.384, 6.17], [7.676, 8.526, 6.336], [5.615, 3.677, 7.951], [6.231, 4.824, 5.706], [2.024, 1.841, 5.666], [8.619, 6.362, 11.208], [10.166, 2.337, 12.836], [0.423, 7.21, 5.449], [0.58, 5.734, 7.499], [1.295, 9.807, 5.734], [1.266, 4.502, 5.341], [0.193, 8.676, 6.174], [4.753, 6.367, 11.392], [7.567, 5.15, 11.365], [7.709, 1.529, 9.787], [0.616, 5.73, 11.947], [5.419, 3.719, 16.548], [8.949, 9.449, 17.212], [4.849, 1.247, 11.176], [8.69, 6.577, 21.624], [9.585, 3.849, 15.495], [6.94, 9.33, 23.397], [5.193, 8.041, 23.018], [3.426, 8.011, 19.332], [1.694, 4.058, 21.434], [5.286, 6.769, 18.609], [3.444, 1.647, 23.456], [4.632, 5.049, 17.019], [7.502, 1.288, 15.883], [9.015, 6.371, 17.403], [8.696, 2.799, 23.022], [-0.058, 0.214, 21.923], [5.198, 4.049, 21.437], [-0.054, 1.648, 23.451], [2.131, 4.458, 14.569], [0.095, 0.13, 19.766], [-0.094, 3.403, 17.937], [8.691, 8.042, 23.016], [8.605, 9.885, 19.238], [3.437, 9.332, 23.392], [6.941, 6.89, 23.444], [3.366, 5.146, 19.691], [1.746, -0.084, 17.645], [5.037, 3.106, 15.109], [5.951, 9.645, 14.905], [6.942, 5.458, 21.918], [1.06, 3.984, 16.03], [6.795, -0.024, 19.836], [1.904, 5.158, 17.445], [5.415, 8.797, 19.378], [8.845, 1.362, 18.366], [1.786, 9.138, 19.313], [3.439, 6.892, 23.444], [3.442, 4.087, 23.389], [1.488, 4.288, 19.259], [0.453, 1.431, 18.185], [-0.063, 9.333, 23.388], [3.44, 5.461, 21.918], [-0.192, 7.937, 16.936], [7.113, 5.312, 19.778], [6.946, 1.645, 23.458], [3.442, 0.214, 21.93], [-0.056, 4.088, 23.385], [8.577, 2.679, 16.829], [5.196, 9.3, 21.439], [1.692, 6.58, 21.62], [5.196, 2.796, 23.024], [1.695, 1.328, 21.635], [7.398, 8.12, 19.252], [5.192, 6.574, 21.627], [3.665, 0.289, 15.666], [1.689, 9.304, 21.434], [8.694, 4.053, 21.434], [1.695, 2.799, 23.02], [5.195, 1.324, 21.642], [1.702, 0.506, 15.315], [10.043, 6.952, 15.139], [8.692, 1.328, 21.638], [6.943, 0.211, 21.931], [-0.073, 5.462, 19.822], [6.982, 6.944, 14.79], [1.928, 2.219, 16.43], [1.691, 8.044, 23.013], [1.576, 7.747, 17.729], [5.289, 4.844, 19.122], [-0.059, 5.463, 21.912], [6.946, 4.086, 23.392], [8.686, 9.303, 21.437], [8.718, 6.569, 19.344], [3.401, 6.738, 17.618], [-0.058, 6.892, 23.44], [8.749, 0.038, 15.83], [7.05, 4.06, 16.638], [10.155, 8.399, 14.12], [10.235, 8.131, 12.459], [7.574, 1.694, 13.222], [3.384, 0.004, 19.789], [0.738, 9.224, 15.26], [5.145, 2.869, 17.955], [8.334, 5.664, 15.477], [4.67, 9.353, 16.051], [8.698, 9.344, 14.556], [5.836, 1.208, 14.17], [10.047, 8.192, 19.15], [3.675, 3.966, 13.338], [3.89, 7.829, 16.134], [2.045, 2.387, 19.054], [5.074, 9.845, 17.71], [6.15, 5.691, 11.922], [3.689, 1.139, 18.003], [7.117, 8.528, 14.216]]}, "run_times": ["melt and quench of 2 cells with the learned potential PET-MAD, 64 runs (164 atoms): 1,995 to 9,779 s each on 4 vCPUs (AMD EPYC, Intel Xeon).", "r²SCAN relaxation, 128 runs (164 atoms): 112 to 1,323 s each on 16 vCPUs (AMD EPYC, Intel Xeon).", "HSE06 single point, 4 runs (164 atoms): 465 to 847 s each on 16 vCPUs (AMD EPYC, Intel Xeon)."]}